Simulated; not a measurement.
{"formula": "BaNi5Sb2", "space_group": "Immm", "property": "electric field gradients and quadrupole couplings", "method": {"name": "r²SCAN", "program": "our DFT code", "known_error": "In our tests on 74 crystals, 83 quadrupole couplings of various elements lay typically 10% from the measured ones, and within 25% four times in five, though small ones can be far off."}, "notes": ["The gradients are for atoms at rest. Vzz is the tensor's principal value of largest size. A coupling is the size of eQVzz/h, for the isotope's tabulated quadrupole moment Q (Stone, IAEA, INDC(NDS)-0833, 2021). A site's number counts its element's sites in the structure's order.", "Spin–orbit coupling is left out, which can move the gradients at and beside Sb. In our tests it moved some heavy elements' by next to nothing, and Bi's in Bi₂Se₃ by over half."], "caution": "Some of these results are doubtful; see the notes after them.", "values": {"sites": {"Ba": {"Vzz_1e21_V_per_m2": -4.4, "asymmetry": 0.16, "isotope": "137Ba", "quadrupole_coupling_size_MHz": 25.1, "highest_NQR_line_MHz": 12.6}, "Ni1": {"Vzz_1e21_V_per_m2": 1.14, "asymmetry": 0.29, "isotope": "61Ni", "quadrupole_coupling_size_MHz": 4.46, "highest_NQR_line_MHz": 2.26}, "Ni2": {"Vzz_1e21_V_per_m2": -0.27, "asymmetry": 0.42, "isotope": "61Ni", "quadrupole_coupling_size_MHz": 1.06, "highest_NQR_line_MHz": 0.545}, "Sb": {"Vzz_1e21_V_per_m2": -12.8, "asymmetry": 0.3, "Vzz_axis": "along c (towards a neighbouring Ni)", "isotope": "121Sb", "quadrupole_coupling_size_MHz": 168, "highest_NQR_line_MHz": 49.6}}}, "structure": {"cell": {"a": 4.063, "b": 6.686, "c": 10.237}, "sites": [["Ba", "2a", 0, 0, 0], ["Ni", "2d", 0.5, 0, 0.5], ["Ni", "8l", 0, 0.1751, 0.3759], ["Sb", "4j", 0.5, 0, 0.2611]], "relaxed_in": "r²SCAN", "starting_structure": "a guess, made by putting other elements into a known structure and scaling its cell"}, "ground_state": {"method": "r²SCAN", "program": "our DFT code", "energy_above_hull_meV_per_atom": 237, "magnetic_order": "none"}, "notes_on_the_results": {"notes": ["By Löwdin's projections, Sb's p orbital along the axis of Vzz holds 1.27 electrons, and the two across it 1.21 each on average. These counts move charge from anions to cations, so they compare only between sites with like neighbours, and to about 0.03 electron. In our tests an imbalance of under 0.2 electron followed the gradient poorly.", "The gradient at Ni1 and Ni2 is less sure than the known error says. In our repeats of gradients over 0.3 × 10²¹ V/m² that passed our other checks, our DFT code's and VASP's sizes differed by over a quarter at 17 of 48 sites of Ni and 12 of 44 of Ir, against 4% of all others.", "At Ba, Ni1 and Ni2, a coarser mesh of k-points may change the gradient by up to a quarter, or by 0.04 × 10²¹ V/m² where it is small."]}, "run_times": {"this_property": ["Our DFT code, r²SCAN single point with electric field gradients, 2 runs (8 atoms): 22 s (1,536 k-points) and 32 s (2,880 k-points) on 16 vCPUs (AMD EPYC).", "Our DFT code, r²SCAN single point (8 atoms, 640 k-points): 35 s on 4 vCPUs (AMD EPYC).", "Together these used 17 vCPU-minutes."]}}